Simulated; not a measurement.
{"formula": "Sr3Pt2Cu4", "space_group": "C2/m", "property": "Bader charges", "method": {"name": "r²SCAN, with Bader's analysis of the density", "program": "our DFT code", "known_error": "In our tests on over 100 crystals, our DFT code's and VASP's mean charges of an element differed by 0.01 e in the median, and by about 0.3 e at most, in perchlorates, where our DFT code's match a calculation with all the electrons."}, "notes": ["Sites are numbered by element in the order of the structure's list, and are given only where an element's atoms differ by 0.05 e or more.", "A Bader charge is not an oxidation state: in a salt it's usually smaller, and in an alloy it also counts how the atoms share the space.", "Our own script averages the atoms' charges, and gives any maximum of the density on a bond between two like atoms of a non-metal or metalloid to those atoms.", "Electrons between the atoms, as in an electride, count as an atom's unless the density has a maximum there.", "The values leave out spin–orbit coupling."], "values": {"mean_charges_e": {"Sr": 1.39, "Pt": -1.33, "Cu": -0.38}, "charges_of_unlike_sites_e": {"Cu1": -0.31, "Cu2": -0.45}, "mean_basin_volumes_Å3": {"Sr": 18.8, "Pt": 30.6, "Cu": 20.5}}, "structure": {"cell": {"a": 11.213, "b": 4.272, "c": 8.515, "beta": 101.81}, "sites": [["Sr", "2a", 0, 0, 0], ["Sr", "4i", 0.3297, 0, 0.3376], ["Pt", "4i", 0.3913, 0, 0.7237], ["Cu", "4i", 0.0506, 0, 0.3895], ["Cu", "4i", 0.2768, 0, 0.9457]], "relaxed_in": "r²SCAN", "starting_structure": "a calculated one from the Alexandria database"}, "ground_state": {"method": "r²SCAN", "program": "our DFT code", "energy_above_hull_meV_per_atom": 55, "magnetic_order": "none"}, "run_times": {"this_property": ["Our DFT code, r²SCAN single point with Bader charges (9 atoms, 480 k-points): 17 s on 16 vCPUs (AMD EPYC)."]}}